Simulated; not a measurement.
{"formula": "K2Sc2Sb2O", "space_group": "I4/mmm", "property": "Mössbauer parameters", "of": {"nucleus": "121Sb"}, "method": {"name": "r²SCAN+rVV10", "program": "dft", "known_error": "In our tests its isomer shifts missed 16 measured ones by 0.5 mm/s on average, and its quadrupole couplings missed 83 measured ones of various elements, three of them Sb's, by 10% in the median."}, "notes": ["The parameters are for atoms at rest. Velocities are for the γ ray of 37.13 keV. The coupling is eQVzz, for the ground level's tabulated quadrupole moment Q of −543 mb (Stone, IAEA, INDC(NDS)-0833, 2021).", "The isomer shift is against InSb, from the density at the nucleus by a straight line that is fitted to the measured shifts of 16 sites. In our tests that line put InSb itself at +0.47 mm/s, and not at zero. How well it ranks similar crystals hasn't been tested.", "Spin–orbit coupling is left out, which can move the gradients at and beside Sb. In our tests it moved some heavy elements' by next to nothing, and Bi's in Bi₂Se₃ by over half.", "The remaining notes are on the crystal's structure and ground state.", "The ground state's two gaps alone don't show whether spin–orbit coupling has inverted the bands."], "caution": "The crystal's structure or ground state is in some doubt; see the notes after the results.", "values": {"sites": {"Sb": {"isomer_shift_mm_per_s": 1.26, "quadrupole_coupling_mm_per_s": -0.43, "Vzz_1e21_V_per_m2": 0.98, "asymmetry": 0, "Vzz_axis": "along c"}}}, "structure": {"cell": {"a": 4.48, "c": 17.907}, "sites": [["K", "4e", 0, 0, 0.1802], ["Sc", "4c", 0, 0.5, 0], ["Sb", "4e", 0, 0, 0.389], ["O", "2a", 0, 0, 0]], "relaxed_in": "r²SCAN+rVV10", "starting_structure": "a calculated one from the Alexandria database"}, "ground_state": {"method": "r²SCAN+rVV10", "program": "dft", "energy_above_hull_meV_per_atom": 13, "magnetic_order": "none"}, "notes_on_the_results": {"notes": ["By Löwdin's projections, Sb's valence shell holds 1.66 s and 4.36 p electrons, of which the p orbital along the axis of Vzz holds 1.47 electrons, and the two across it 1.45 each on average. These counts move charge from anions to cations, so they compare only between sites with like neighbours, and to about 0.03 electron. In our tests an imbalance of under 0.2 electron followed the gradient poorly. In a few test crystals an s electron was worth about −19 mm/s of shift, and a p electron +1.", "The remaining notes are on the crystal's structure and ground state.", "The ground state's bands, in r²SCAN+rVV10, touch or overlap only slightly, and that functional can close a real gap."]}, "run_times": {"this_property": ["r²SCAN+rVV10 single point with electric field gradients, 2 runs (7 atoms): 9 s (1,125 k-points) and 11 s (2,352 k-points) on 16 vCPUs (Intel Xeon).", "r²SCAN+rVV10 single point (7 atoms, 512 k-points): 26 s on 4 vCPUs (Intel Xeon).", "Together these used 7.1 vCPU-minutes."]}}